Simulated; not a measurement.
{"formula": "La2Pt4GaAl3", "space_group": "P-4m2", "property": "relaxed structure and formation energy", "method": {"name": "r²SCAN", "program": "our DFT code", "known_error": "On alloys and other crystals with few anions or none in our tests, it missed measured formation enthalpies by 0.05 eV per atom and volumes by 1.5% on average. Its competing phases and elements may have used any of our builds. Put on one zero, their energies agreed within 0.13 meV per atom in nine of ten, but about one magnetic run in fifty ended in another state."}, "notes": ["A learned potential took the relaxation's first steps, and DFT finished it. No distortion of lower symmetry was looked for, except any that an order of spins or orbitals brings, so the crystal may be unstable against one.", "The values with spin–orbit coupling rest on a further run, with no atom moved. All the others leave it out. In our tests on six compounds, our DFT code and VASP differed by 0.01 eV per atom on average in the coupling's effect on the formation energy.", "The hull is built from a list of measured and predicted phases of these elements, in the same method. Most of those were relaxed by a learned potential and then loosely by DFT, which in a few left the potential's cell as it was.", "In our tests the cohesive energies of 22 transition metals missed by 0.4 eV per atom on average, and a compound carries its elements' errors in proportion.", "The states at the Fermi level are averaged over about 0.1 eV.", "A label such as Pt1 counts that element's sites, in the structure's order.", "The formation energy is relative to double hcp La, fcc Pt, α-Ga and fcc Al.", "Our list of phases has no other structure of this formula, so none was compared."], "caution": "Some of these results are doubtful; see the notes after them.", "values": {"formation_energy_eV_per_atom": -1.166, "energy_above_hull_meV_per_atom": 8, "cohesive_energy_eV_per_atom": 5.59, "band_gap_eV": 0.0, "states_at_fermi_level_per_eV_per_atom": 0.7, "unenhanced_sommerfeld_coefficient_mJ_per_K2_per_mol_of_atoms": 1.65, "density_g_per_cm3": 10.29, "volume_Å3_per_atom": 19.5, "magnetic_order": "none", "formation_energy_with_spin_orbit_eV_per_atom": -1.152, "band_gap_with_spin_orbit_eV": 0.0, "states_at_fermi_level_with_spin_orbit_per_eV_per_atom": 0.65, "dimensions_of_bonding": 3, "is_polar": false, "nearest_neighbours_Å": {"Pt–Al": 2.49, "Pt–Ga": 2.57, "La–Pt": 3.31}, "neighbours": {"La": "8 Pt (4 at 3.31 and 4 at 3.38 Å), 2 Ga at 3.34 Å and 6 Al (2 at 3.34 and 4 at 3.36 Å)", "Pt1 and Pt2": "4 Al at 2.52 Å, 4 Pt at 3.09 Å and 4 La at 3.38 Å [distorted cuboctahedron]", "Pt3": "3 Al (1 at 2.49 and 2 at 2.57 Å), 2 Ga at 2.57 Å and 4 La at 3.31 Å", "Ga": "4 Pt at 2.57 Å, 4 Al at 3.09 Å and 4 La at 3.34 Å", "Al1": "4 Pt at 2.57 Å, 4 Ga at 3.09 Å and 4 La at 3.34 Å", "Al2": "5 Pt (1 at 2.49 and 4 at 2.52 Å) and 4 La at 3.36 Å"}, "shortest_distances_of_other_pairs_Å": {"Al–Al": 3.99}, "lowest_mixture_of_other_formulas": [{"formula": "LaPt2Al2", "space_group": "I4/mmm", "share_of_atoms": 0.75, "formation_energy_eV_per_atom": -1.206, "structure_is_from": "Alexandria"}, {"formula": "LaPt2Ga2", "space_group": "P4/nmm", "share_of_atoms": 0.25, "formation_energy_eV_per_atom": -1.074, "structure_is_by_analogy": true}], "energy_above_that_mixture_meV_per_atom": 8}, "structure": {"cell": {"a": 4.37, "c": 10.212}, "sites": [["La", "2g", 0, 0.5, 0.2526], ["Pt", "1a", 0, 0, 0], ["Pt", "1b", 0.5, 0.5, 0], ["Pt", "2g", 0, 0.5, 0.6325], ["Ga", "1c", 0.5, 0.5, 0.5], ["Al", "1d", 0, 0, 0.5], ["Al", "2g", 0, 0.5, 0.8763]], "relaxed_in": "r²SCAN", "before_relaxation": {"source": "a calculated one from the Alexandria database", "space_group": "P-4m2", "cell": {"a": 4.381, "c": 10.299}, "sites": [["La", "2g", 0, 0.5, 0.2528], ["Pt", "1a", 0, 0, 0], ["Pt", "1b", 0.5, 0.5, 0], ["Pt", "2g", 0, 0.5, 0.6328], ["Ga", "1c", 0.5, 0.5, 0.5], ["Al", "1d", 0, 0, 0.5], ["Al", "2g", 0, 0.5, 0.8762]]}}, "notes_on_the_results": {"notes": ["In a separate calculation of its elastic constants at 0 K, a strain lowered the structure's energy, so it came out mechanically unstable. These values are for it undistorted.", "No lower state came from starting with parallel or opposed spins."]}, "run_times": {"relaxation_and_ground_state": ["The learned potential PET-MAD, first guess at the structure, which DFT may not use (10 atoms): 9 s on 4 vCPUs (AMD EPYC).", "Our DFT code, r²SCAN single point, 8 runs (10 atoms): from 12 s (196 k-points, light settings) to 32 s (192 k-points, spin-polarised, light settings) on 4 vCPUs (AMD EPYC), summing to 2.8 min.", "Our DFT code, r²SCAN single point, 4 runs (20 atoms, spin-polarised, light settings): from 18 s (98 k-points) to 31 s (96 k-points) on 16 vCPUs (AMD EPYC), summing to 86 s.", "Our DFT code, r²SCAN relaxation (10 atoms, 196 k-points, 5 steps): 27 s on 4 vCPUs (AMD EPYC).", "Our DFT code, r²SCAN single point with band energies (10 atoms, 256 k-points, bands at 115 k-points): 15 s on 16 vCPUs (AMD EPYC).", "Our DFT code, r²SCAN single point with density of states (10 atoms, 147 k-points, 1,176-point k-mesh for the density of states): 8 s on 16 vCPUs (AMD EPYC).", "Our DFT code, r²SCAN+SOC single point with density of states (10 atoms, 147 k-points, 1,176-point k-mesh for the density of states): 32 s on 16 vCPUs (AMD EPYC).", "Together these used 51 vCPU-minutes."]}}